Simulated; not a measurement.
{"formula": "ZrSeSI2", "space_group": "P-1", "property": "relaxed structure and formation energy", "method": {"name": "r²SCAN+rVV10", "program": "dft", "known_error": "On layered crystals in our tests, it missed measured formation enthalpies by 0.08 eV per atom and volumes by 1.9% on average. Its competing phases and elements may have used any of our builds. Put on one zero, their energies agreed within 0.13 meV per atom in nine of ten, but about one magnetic run in fifty ended in another state."}, "notes": ["The values with spin–orbit coupling rest on a further run, with no atom moved. All the others leave it out.", "The hull is built from a list of measured and predicted phases of these elements, in the same method. Most of those were relaxed by a learned potential and then loosely by DFT, which in a few left the potential's cell as it was.", "In our tests the cohesive energies of 22 transition metals missed by 0.4 eV per atom on average, and a compound carries its elements' errors in proportion.", "A label such as I1 counts that element's sites, in the structure's order.", "Our list of phases has no other structure of this formula, so none was compared.", "The gap in r²SCAN+rVV10 is typically 20 to 30% too narrow, by our tests."], "structure": {"cell": {"a": 7.257, "b": 7.277, "c": 8.175, "alpha": 64.94, "beta": 61, "gamma": 60.09}, "sites": [["Zr", "2i", 0.1369, 0.1331, 0.0019], ["Se", "2i", 0.1588, 0.0581, 0.687], ["S", "2i", 0.2896, 0.7758, 0.9033], ["I", "2i", 0.0253, 0.4053, 0.2464], ["I", "2i", 0.4302, 0.8037, 0.2467]], "relaxed_in": "r²SCAN+rVV10", "before_relaxation": {"source": "a calculated one from the Open Quantum Materials Database", "space_group": "P-1", "cell": {"a": 7.353, "b": 7.362, "c": 8.659, "alpha": 68.45, "beta": 65.07, "gamma": 60.47}, "sites": [["Zr", "2i", 0.1368, 0.1357, 0.0003], ["Se", "2i", 0.1284, 0.0479, 0.7168], ["S", "2i", 0.2787, 0.7773, 0.9097], ["I", "2i", 0.0327, 0.4203, 0.2242], ["I", "2i", 0.4409, 0.8275, 0.2241]]}}, "values": {"formation_energy_eV_per_atom": -1.075, "energy_above_hull_meV_per_atom": 11, "cohesive_energy_eV_per_atom": 4.01, "band_gap_eV": 1.42, "gap_is_direct": false, "least_direct_gap_eV": 1.51, "density_g_per_cm3": 4.77, "volume_Å3_per_atom": 31.78, "magnetic_order": "none", "formation_energy_with_spin_orbit_eV_per_atom": -1.066, "band_gap_with_spin_orbit_eV": 1.38, "least_direct_gap_with_spin_orbit_eV": 1.45, "dimensions_of_bonding": 2, "is_polar": false, "nearest_neighbours_Å": {"Se–S": 2.2, "Zr–S": 2.58, "Zr–I": 2.94}, "neighbours": {"Zr": "2 S at 2.58 and 2.59 Å, 2 Se at 2.77 Å and 4 I at 2.94 to 3.06 Å", "Se": "1 S at 2.20 Å and 2 Zr at 2.77 Å", "S": "1 Se at 2.20 Å and 2 Zr at 2.58 and 2.59 Å", "I1": "2 Zr at 2.96 and 3.06 Å (102° apart)", "I2": "2 Zr at 2.94 and 3.04 Å (101° apart)"}, "shortest_distances_of_other_pairs_Å": {"Zr–Zr": 3.41}, "lowest_mixture_of_other_formulas": [{"formula": "ZrI4", "space_group": "P2/c", "share_of_atoms": 0.5, "formation_energy_eV_per_atom": -1.061, "structure_is_from": "the Materials Project"}, {"formula": "ZrSeS2", "space_group": "P2_1/m", "share_of_atoms": 0.4, "formation_energy_eV_per_atom": -1.389, "structure_is_from": "our own calculations"}, {"formula": "Se", "share_of_atoms": 0.1}], "energy_above_that_mixture_meV_per_atom": 11}, "notes_on_the_results": {"notes": ["DFT reaches this structure both by itself and after a learned potential has taken the relaxation's first steps. No distortion of lower symmetry was looked for, except any that an order of spins or orbitals brings, so the crystal may be unstable against one.", "Through its 2 S and 4 I, Zr shares edges with 3 Zr. That count leaves out Se.", "The strongest bonds, judged by their lengths, form layers, and the shortest contact between those is Se–I at 3.68 Å.", "The formation energy is relative to ω-Zr (lower in r²SCAN+rVV10 than its usual form), trigonal Se, orthorhombic S₈ and solid I₂.", "No moments survive from a start with parallel spins.", "The band gap is indirect, from a point near k = (−0.07, 0.28, 0.52) to the zone-boundary point k = (0.5, 0.5, 0.5). The least direct gap lies at a point near k = (0.15, −0.2, 0.46). Here k is in the reciprocal axes of the conventional cell."]}, "run_times": {"relaxation_and_ground_state": ["The learned potential PET-MAD, first guess at the structure, which DFT may not use (10 atoms): 12 s on 4 vCPUs (Intel Xeon).", "r²SCAN+rVV10 single point (10 atoms, 36 k-points, spin-polarised): 6 s on 16 vCPUs (AMD EPYC).", "r²SCAN+rVV10 single point, 2 runs (10 atoms, 3×3×3 k-mesh): 17 s and 54 s (spin-polarised) on 4 vCPUs (Intel Xeon).", "r²SCAN+rVV10 relaxation, 4 runs (10 atoms): from 7 s (3×3×3 k-mesh, 5 steps) to 15 s (36 k-points, 9 steps) on 16 vCPUs (AMD EPYC), summing to 44 s.", "r²SCAN+rVV10 single point with band energies, 3 runs (10 atoms, 48 k-points): from 7 s (bands at 45 k-points) to 14 s (bands at 126 k-points) on 16 vCPUs (AMD EPYC), summing to 31 s.", "r²SCAN+rVV10+SOC single point with band energies (10 atoms, 3×3×3 k-mesh, bands at 14 k-points): 13 s on 16 vCPUs (AMD EPYC).", "Together these used 31 vCPU-minutes."]}}